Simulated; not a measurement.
{"formula": "Ni3Cu", "space_group": "C2/m", "property": "surface energy and work function", "of": {"face": "(1 0 0)", "terminations": ["NiCu, with 2 Ni at 2.02 Å beneath it as cut", "2 Ni, with NiCu at 2.02 Å beneath it as cut"]}, "method": {"name": "r²SCAN on a slab", "program": "dft", "known_error": "In our r²SCAN tests on four faces of Fe and Ni, work functions were 0.25 to 1.0 eV too low, and Fe's mean surface energy matched measurement; other magnets' are untested."}, "notes": ["The slab was started in the crystal's magnetic order, and no other was tried at the face.", "The surface stress is rough: in our test on one face of a metal, it went from 0.8 to 1.9 N/m with the mesh and the thickness.", "The moments are sizes, for each element's outermost atoms, however deep those lie. Each is within a sphere whose radius is about 0.4 of its atom's shortest bond, so a change in that bond at the face changes the value by that alone.", "The cut breaks 28.3 Ni–Cu (2.47 to 2.49 Å) and 28.3 Ni–Ni (2.46 to 2.49 Å) bonds per nm², for the two new faces together.", "The slab's two sides differ, so its energy and stress are their means, and any pair of numbers is in the order of the terminations.", "The slab is bare and stoichiometric. A learned potential (PET-OMat) chose its cut and starting positions, from which r²SCAN relaxed it, with its middle held. A reconstruction may have been missed, and no other thickness was tried.", "The remaining notes are on the crystal's structure and ground state.", "r²SCAN can give a metal moments that are too large, or that the real one lacks, and can choose the wrong order."], "caution": "The crystal's structure or ground state is in some doubt; see the notes after the results.", "structure": {"cell": {"a": 8.217, "b": 2.471, "c": 4.291, "beta": 100.14}, "sites": [["Ni", "2a", 0, 0, 0], ["Ni", "4i", 0.2522, 0, 0.7542], ["Cu", "2d", 0, 0.5, 0.5]], "relaxed_in": "r²SCAN", "starting_structure": "a calculated one from the Alexandria database", "slab": {"atoms": 12, "thickness_A": 12.1, "surface_cell": {"a": 2.47, "b": 4.29, "gamma": 90.0}}}, "values": {"mean_surface_energy_J_per_m2": 1.98, "work_function_eV": [4.81, 4.86], "mean_tensile_surface_stress_averaged_over_directions_N_per_m": 2.1, "outer_atoms_move_out_from_slab_middle_A": [{"Ni": -0.05, "Cu": 0.03}, {"Ni": -0.02}], "moment_within_spheres_of_topmost_atoms_μB": [{"Ni": 0.8}, {"Ni": 0.8}], "their_moment_within_spheres_in_the_crystal_μB": [{"Ni": 0.72}, {"Ni": 0.7}]}, "ground_state": {"method": "r²SCAN", "program": "dft", "energy_above_hull_meV_per_atom": 38, "magnetic_order": "ferromagnetic"}, "notes_on_the_results": {"notes": ["The remaining notes are on the crystal's structure and ground state.", "Another structure of this formula, one from Alexandria in space group R-3m, lies 12 meV per atom below the crystal."]}, "run_times": {"this_property": ["The learned potential PET-OMat, first guess at the structure, which DFT may not use (4 atoms): 7 s on 4 vCPUs (Intel Xeon).", "The learned potential PET-OMat, screening and relaxations of candidate slabs, 4 runs (at most 96 atoms): from 30 s (1 face) to 65 s (13 faces) on 16 vCPUs (AMD EPYC), summing to 2.6 min.", "r²SCAN relaxation in a fixed cell, 5 runs (spin-polarised, cell with vacuum, 4 steps): from 33 s (12 atoms, 135 k-points) to 2.0 min (32 atoms, 60 k-points) on 16 vCPUs (AMD EPYC), summing to 6.1 min.", "r²SCAN single point, 10 runs (spin-polarised): from 34 s (4 atoms, 4,620 k-points) to 2.7 min (32 atoms, 132 k-points, cell with vacuum) on 16 vCPUs (AMD EPYC), summing to 13 min.", "Together these used 5.8 vCPU-hours.", "These runs were for 5 cuts of its faces together."]}}